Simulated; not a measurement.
{"series": "Loss of an alkene from X in SiF3X, in the gas", "what_changes": "the ligand X", "about": "These values are gathered from the members' own records, and the series may have further members that aren't given here. A pair of members is compared in the methods that have both. The methods disagree on it if two put it in opposite orders, each by more than any stated margin, and it's otherwise too close to tell if one is within that margin. Signs are counted likewise. A percentage is null where the mean size is within the margin. Agreement between methods doesn't show that they're right.", "quantities": [{"quantity": "the reaction's enthalpy at 298 K, in kJ/mol", "methods_and_checks": ["Single points, in Gaussian bases, on PBE0-D3(BJ) structures, with shared vibrational and spin–orbit terms. CCSD(T) is in a triple-zeta basis, with MP2's correction to quadruple zeta. A member may never have been made. The check that follows covers only the members that are marked as within it. On 16 measured enthalpies of reductive elimination (of H2, CH4, SiH4 or a halogen, mostly from groups 13 and 14), ωB97M-V is off by a mean of 11 kJ/mol (3.7%), and passes the marks that were set beforehand."], "members": [{"member": "SiF3(NHEt) (X = NHEt, ethylamido)", "ωB97M-V": 66.1, "PBE0-D3(BJ)": 80.6, "r²SCAN-D4": 70.6, "ωB97M(2)": 67.7, "CCSD(T)": 61.7}, {"member": "SiF3(NHiPr) (X = NHiPr, isopropylamido)", "ωB97M-V": 67.2, "PBE0-D3(BJ)": 77.7, "r²SCAN-D4": 68.9, "ωB97M(2)": 69.3, "CCSD(T)": 64.5}, {"member": "SiF3(NHtBu) (X = NHtBu, tert-butylamido)", "ωB97M-V": 66.3, "PBE0-D3(BJ)": 71.8, "r²SCAN-D4": 65.3, "ωB97M(2)": 68.0, "CCSD(T)": 64.0}, {"member": "SiF3(NEtMe) (X = NEtMe, ethylmethylamido)", "ωB97M-V": 77.3, "PBE0-D3(BJ)": 90.5, "r²SCAN-D4": 81.9, "ωB97M(2)": 79.3, "CCSD(T)": 73.5}, {"member": "SiF3(NEt2) (X = NEt2, diethylamido)", "ωB97M-V": 73.6, "PBE0-D3(BJ)": 86.4, "r²SCAN-D4": 77.4, "ωB97M(2)": 75.5, "CCSD(T)": 70.1}, {"member": "SiF3(NiPr2) (X = NiPr2, diisopropylamido)", "ωB97M-V": 65.3, "PBE0-D3(BJ)": 72.0, "r²SCAN-D4": 64.7, "ωB97M(2)": 66.3, "CCSD(T)": 62.1}, {"member": "SiF3(OEt) (X = OEt, ethoxo)", "ωB97M-V": 57.8, "PBE0-D3(BJ)": 69.4, "r²SCAN-D4": 63.1, "ωB97M(2)": 58.8, "CCSD(T)": 51.7}, {"member": "SiF3(OiPr) (X = OiPr, isopropoxo)", "ωB97M-V": 63.9, "PBE0-D3(BJ)": 71.3, "r²SCAN-D4": 66.9, "ωB97M(2)": 65.0, "CCSD(T)": 59.0}, {"member": "SiF3(OtBu) (X = OtBu, tert-butoxo)", "ωB97M-V": 67.3, "PBE0-D3(BJ)": 69.8, "r²SCAN-D4": 68.0, "ωB97M(2)": 67.5, "CCSD(T)": 62.2}, {"member": "SiF3(StBu) (X = StBu, tert-butanethiolato)", "ωB97M-V": 78.2, "PBE0-D3(BJ)": 86.3, "r²SCAN-D4": 79.9, "ωB97M(2)": 80.8, "CCSD(T)": 76.9}], "agreement": {"margin": 4.0, "all methods": {"on_each_member's_sign": {"agree": 10, "disagree": 0}, "on_each_pair's_order": {"agree": 23, "disagree": 0, "too_close_to_tell": 22}}, "PBE0-D3(BJ) against ωB97M-V": {"on_each_member's_sign": {"agree": 10, "disagree": 0}, "on_each_pair's_order": {"agree": 23, "disagree": 0, "too_close_to_tell": 22}, "mean_difference": 9.28, "mean_absolute_difference_as_percent_of_the_mean_size": 13.6, "mean_absolute_difference_in_changes_between_members_as_percent_of_their_mean_size": 64.1}, "r²SCAN-D4 against ωB97M-V": {"on_each_member's_sign": {"agree": 10, "disagree": 0}, "on_each_pair's_order": {"agree": 24, "disagree": 0, "too_close_to_tell": 21}, "mean_difference": 2.37, "mean_absolute_difference_as_percent_of_the_mean_size": 3.9, "mean_absolute_difference_in_changes_between_members_as_percent_of_their_mean_size": 37.0}, "ωB97M(2) against ωB97M-V": {"on_each_member's_sign": {"agree": 10, "disagree": 0}, "on_each_pair's_order": {"agree": 28, "disagree": 0, "too_close_to_tell": 17}, "mean_difference": 1.52, "mean_absolute_difference_as_percent_of_the_mean_size": 2.2, "mean_absolute_difference_in_changes_between_members_as_percent_of_their_mean_size": 11.4}, "CCSD(T) against ωB97M-V": {"on_each_member's_sign": {"agree": 10, "disagree": 0}, "on_each_pair's_order": {"agree": 28, "disagree": 0, "too_close_to_tell": 17}, "mean_difference": -3.73, "mean_absolute_difference_as_percent_of_the_mean_size": 5.5, "mean_absolute_difference_in_changes_between_members_as_percent_of_their_mean_size": 24.0}}}, {"quantity": "the saddle point's enthalpy over the separate reactants at 298 K, in kJ/mol", "methods_and_checks": ["Single points, in Gaussian bases, on PBE0-D3(BJ) structures, with shared vibrational and spin–orbit terms. CCSD(T) is in a triple-zeta basis, with MP2's correction to quadruple zeta. A member may never have been made. The check that follows covers only the members that are marked as within it. A check on 9 measured activation energies (of β-hydride elimination from alkyls of B, Al and Ga, and of the decay of SiH4, Si2H6 and GeH4) missed its marks, as only 5 gave a saddle in PBE0. With ωB97M-V added for such saddles, 9 of the same cases give one, and ωB97M-V is off by a mean of 10 kJ/mol (6.3%), and most on Si2H6, whose saddle lies under its products. Its changes between like molecules are 83% off, and too few are clear for a verdict."], "members": [{"member": "SiF3(NHEt) (X = NHEt, ethylamido)", "ωB97M-V": 309.3, "PBE0-D3(BJ)": 302.1, "r²SCAN-D4": 285.0, "ωB97M(2)": 313.4, "CCSD(T)": 312.9}, {"member": "SiF3(NHiPr) (X = NHiPr, isopropylamido)", "ωB97M-V": 295.6, "PBE0-D3(BJ)": 286.7, "r²SCAN-D4": 268.3, "ωB97M(2)": 301.1, "CCSD(T)": 302.7}, {"member": "SiF3(NHtBu) (X = NHtBu, tert-butylamido)", "ωB97M-V": 279.3, "PBE0-D3(BJ)": 268.7, "r²SCAN-D4": 250.4, "ωB97M(2)": 285.5, "CCSD(T)": 289.3}, {"member": "SiF3(NEtMe) (X = NEtMe, ethylmethylamido)", "ωB97M-V": 311.9, "PBE0-D3(BJ)": 303.3, "r²SCAN-D4": 286.3, "ωB97M(2)": 314.7, "CCSD(T)": 313.2}, {"member": "SiF3(NEt2) (X = NEt2, diethylamido)", "ωB97M-V": 309.9, "PBE0-D3(BJ)": 301.3, "r²SCAN-D4": 283.5, "ωB97M(2)": 312.5, "CCSD(T)": 311.1}, {"member": "SiF3(NiPr2) (X = NiPr2, diisopropylamido)", "ωB97M-V": 291.1, "PBE0-D3(BJ)": 278.5, "r²SCAN-D4": 258.1, "ωB97M(2)": 293.4, "CCSD(T)": 293.9}, {"member": "SiF3(OEt) (X = OEt, ethoxo)", "ωB97M-V": 242.7, "PBE0-D3(BJ)": 240.9, "r²SCAN-D4": 227.4, "ωB97M(2)": 246.1, "CCSD(T)": 250.8}, {"member": "SiF3(OiPr) (X = OiPr, isopropoxo)", "ωB97M-V": 221.9, "PBE0-D3(BJ)": 218.7, "r²SCAN-D4": 204.8, "ωB97M(2)": 226.6, "CCSD(T)": 233.3}, {"member": "SiF3(OtBu) (X = OtBu, tert-butoxo)", "ωB97M-V": 201.8, "PBE0-D3(BJ)": 196.7, "r²SCAN-D4": 183.5, "ωB97M(2)": 206.9, "CCSD(T)": 215.2}, {"member": "SiF3(StBu) (X = StBu, tert-butanethiolato)", "ωB97M-V": 183.1, "PBE0-D3(BJ)": 174.7, "r²SCAN-D4": 158.7, "ωB97M(2)": 193.7, "CCSD(T)": 200.3}], "agreement": {"margin": 4.0, "all methods": {"on_each_member's_sign": {"agree": 10, "disagree": 0}, "on_each_pair's_order": {"agree": 42, "disagree": 0, "too_close_to_tell": 3}}, "PBE0-D3(BJ) against ωB97M-V": {"on_each_member's_sign": {"agree": 10, "disagree": 0}, "on_each_pair's_order": {"agree": 42, "disagree": 0, "too_close_to_tell": 3}, "mean_difference": -7.5, "mean_absolute_difference_as_percent_of_the_mean_size": 2.8, "mean_absolute_difference_in_changes_between_members_as_percent_of_their_mean_size": 6.8}, "r²SCAN-D4 against ωB97M-V": {"on_each_member's_sign": {"agree": 10, "disagree": 0}, "on_each_pair's_order": {"agree": 42, "disagree": 0, "too_close_to_tell": 3}, "mean_difference": -24.1, "mean_absolute_difference_as_percent_of_the_mean_size": 9.1, "mean_absolute_difference_in_changes_between_members_as_percent_of_their_mean_size": 11.7}, "ωB97M(2) against ωB97M-V": {"on_each_member's_sign": {"agree": 10, "disagree": 0}, "on_each_pair's_order": {"agree": 42, "disagree": 0, "too_close_to_tell": 3}, "mean_difference": 4.73, "mean_absolute_difference_as_percent_of_the_mean_size": 1.8, "mean_absolute_difference_in_changes_between_members_as_percent_of_their_mean_size": 4.7}, "CCSD(T) against ωB97M-V": {"on_each_member's_sign": {"agree": 10, "disagree": 0}, "on_each_pair's_order": {"agree": 42, "disagree": 0, "too_close_to_tell": 3}, "mean_difference": 7.61, "mean_absolute_difference_as_percent_of_the_mean_size": 2.9, "mean_absolute_difference_in_changes_between_members_as_percent_of_their_mean_size": 11.6}}}]}